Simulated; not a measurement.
{"formula": "Li2AgScI6", "space_group": "R3", "property": "effective masses", "method": {"name": "r²SCAN+rVV10 without spin–orbit coupling or phonons, as the bare bands' conductivity masses, averaged over each edge's carriers at 300 K", "program": "The DFT code and BoltzTraP2 26.3.1"}, "notes": ["A carrier's mass is the harmonic mean over directions.", "The distance to the next band is the least at one k-point, among the states within 0.1 eV of the edge.", "Spin–orbit coupling on its heavy atoms can change the masses markedly.", "Values are capped at 50 mₑ. A heavier mass is only rough, and the interpolation's noise can make it far too light.", "Coordinates of k are in the reciprocal axes of the conventional cell.", "The remaining notes are on the crystal's structure and ground state.", "r²SCAN+rVV10 puts Cu's and Ag's filled d levels too high, so such a compound's gap is typically 1 to 2 eV too narrow, and can close.", "With spin–orbit coupling a gap in r²SCAN+rVV10 is usually too narrow, so it needn't be nearer the real one than the gap without."], "caution": "Some of these results are doubtful; see the notes after them.", "structure": {"cell": {"a": 7.291, "c": 20.594}, "sites": [["Li", "3a", 0, 0, 0], ["Li", "3a", 0, 0, 0.4932], ["Ag", "3a", 0, 0, 0.1657], ["Sc", "3a", 0, 0, 0.8231], ["I", "9b", 0.0113, 0.3366, 0.41], ["I", "9b", 0.0206, 0.6765, 0.5748]], "relaxed_in": "r²SCAN+rVV10", "starting_structure": "a calculated one from the Alexandria database"}, "values": {"electron_mass_mₑ": 4.6, "electron_masses_by_direction_mₑ": {"in the ab plane": 3.1, "along c": "over 50"}, "electron_density_of_states_mass_mₑ": 11, "effective_density_of_conduction_states_at_300_K_per_cm3": 9.4e+20, "conduction_bottom_at": "zone-boundary point k = (0.5, 0, 0.5)", "distance_to_the_next_conduction_band_eV": 0.04, "hole_mass_mₑ": 2.9, "hole_masses_by_direction_mₑ": {"in the ab plane": 2.6, "along c": 3.8}, "hole_density_of_states_mass_mₑ": 11, "effective_density_of_valence_states_at_300_K_per_cm3": 8.6e+20, "valence_top_at": "near k = (0.29, −0.14, 0.25)", "distance_to_the_next_valence_band_eV": 0.0}, "ground_state": {"method": "r²SCAN+rVV10", "program": "dft", "energy_above_hull_meV_per_atom": 16, "magnetic_order": "none"}, "notes_on_the_results": {"notes": ["Electrons, whose edge lies at the zone-boundary point k = (0.5, 0, 0.5): 3.15 mₑ in the ab plane and 54 along c, with a harmonic mean of 4.60. Their density-of-states mass, with all bands and valleys, is 11.2 mₑ. At the edge's own wavevector, the next band lies 0.13 eV higher. Among the states within 0.1 eV of the edge, that vertical distance falls to about 0.04 eV.", "The remaining notes are on the crystal's structure and ground state.", "The crystal's relaxation moved far from the starting structure."], "on_the_method": {"known_error": "We have no test on bands as narrow as its electrons', whose masses depend strongly on the functional, and whose real carriers often hop as small polarons, while in our tests the holes' masses of nine semiconductors were 13% off HSE06's."}}, "run_times": {"this_property": ["r²SCAN+rVV10 single point with band energies, 3 runs (10 atoms, 50 k-points): from 8 s (bands at 1 k-point) to 19 s (bands at 35 k-points) on 4 vCPUs (Intel Xeon), summing to 45 s.", "r²SCAN+rVV10 single point with band energies, 4 runs (10 atoms, 50 k-points): from 17 s (bands at 271 k-points) to 69 s (bands at 320 k-points) on 16 vCPUs, summing to 3.2 min.", "BoltzTraP2, band interpolation and Boltzmann transport (10 atoms, 8 bands, 551 irreducible k-points): 22 s on 4 vCPUs (Intel Xeon).", "Together these used 56 vCPU-minutes."]}}